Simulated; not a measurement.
{"formula": "Ag2Hg7P8I6", "space_group": "C2/m", "property": "electric field gradients and quadrupole couplings", "method": {"name": "r²SCAN+rVV10", "program": "dft", "known_error": "These runs use's own PAW data, which differ from the ground state's."}, "notes": ["The gradients are for atoms at rest. Vzz is the tensor's principal value of largest size. A coupling is the size of eQVzz/h, for the isotope's tabulated quadrupole moment Q (Stone, IAEA, INDC(NDS)-0833, 2021). A site's number counts its element's sites in the structure's order.", "Spin–orbit coupling is left out, which can move the gradients at and beside Hg and I. In our tests it moved some heavy elements' by next to nothing, and Bi's in Bi₂Se₃ by over half.", "The remaining notes are on the crystal's structure and ground state.", "r²SCAN+rVV10 puts Cu's and Ag's filled d levels too high, so such a compound's gap is typically 0.6 to 1.1 eV too narrow, and can close."], "caution": "Some of these results are doubtful; see the notes after them.", "structure": {"cell": {"a": 13.153, "b": 11.06, "c": 8.396, "beta": 102.2}, "sites": [["Ag", "4e", 0.25, 0.25, 0], ["Hg", "2c", 0, 0, 0.5], ["Hg", "4i", 0.2713, 0, 0.3702], ["Hg", "8j", 0.0486, 0.3183, 0.2652], ["P", "4i", 0.0852, 0, 0.2433], ["P", "4i", 0.4377, 0, 0.566], ["P", "8j", 0.0795, 0.1581, 0.0792], ["I", "4i", 0.3538, 0, 0.0342], ["I", "8j", 0.162, 0.1978, 0.6491]], "relaxed_in": "r²SCAN+rVV10", "starting_structure": "a measured one from the Crystallography Open Database"}, "values": {"sites": {"Ag": {"Vzz_1e21_V_per_m2": -3.47, "asymmetry": 0.52}, "Hg1": {"Vzz_1e21_V_per_m2": -27.9, "asymmetry": 0.07, "Vzz_axis": "towards a neighbouring P", "isotope": "201Hg", "quadrupole_coupling_size_MHz": 261, "highest_NQR_line_MHz": 131}, "Hg2": {"Vzz_1e21_V_per_m2": -65.3, "asymmetry": 0.14, "Vzz_axis": "towards a neighbouring P", "isotope": "201Hg", "quadrupole_coupling_size_MHz": 611, "highest_NQR_line_MHz": 307}, "Hg3": {"Vzz_1e21_V_per_m2": -67.2, "asymmetry": 0.11, "Vzz_axis": "towards a neighbouring P", "isotope": "201Hg", "quadrupole_coupling_size_MHz": 629, "highest_NQR_line_MHz": 315}, "P1": {"Vzz_1e21_V_per_m2": -4.03, "asymmetry": 0.71}, "P2": {"Vzz_1e21_V_per_m2": 4.21, "asymmetry": 0.02}, "P3": {"Vzz_1e21_V_per_m2": -6.27, "asymmetry": 0.76}, "I1": {"Vzz_1e21_V_per_m2": -15.8, "asymmetry": 0.94, "isotope": "127I", "quadrupole_coupling_size_MHz": 262, "highest_NQR_line_MHz": 70.1}, "I2": {"Vzz_1e21_V_per_m2": 21.1, "asymmetry": 0.5, "isotope": "127I", "quadrupole_coupling_size_MHz": 350, "highest_NQR_line_MHz": 101}}}, "ground_state": {"method": "r²SCAN+rVV10", "program": "dft", "energy_above_hull_meV_per_atom": 0, "magnetic_order": "none"}, "notes_on_the_results": {"notes": ["We haven't compared a gradient at Hg1, Hg2 and Hg3 with measurement, so the known error doesn't cover it.", "Where the asymmetry is near 1, Vzz's sign and axis say little."]}, "run_times": {"this_property": ["r²SCAN+rVV10 single point with electric field gradients (23 atoms, 75 k-points): 90 s on 4 vCPUs (Intel Xeon)."]}}